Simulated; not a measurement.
{"formula": "Cs2Mg3S4", "space_group": "Ibam", "property": "spin–orbit splittings at the band edges", "method": {"name": "r²SCAN with spin–orbit coupling", "program": "dft", "known_error": "In our tests on 11 semiconductors with no atom heavier than tellurium, r²SCAN's split-off energies were typically 5% under the measured ones (in Carrier and Wei, arXiv:cond-mat/0403409), while its gaps are usually too narrow, and its spin splittings have had only one test against measurement (Sakano et al., arXiv:1205.3005)."}, "notes": ["The bands, and so the gap, were made self-consistent with spin–orbit coupling, with no atom moved.", "The crystal has an inversion, which with time reversal keeps every level twofold, so no band's spins are split.", "Coordinates of k are in the reciprocal axes of the conventional cell.", "The remaining notes are on the crystal's structure and ground state.", "The gap in r²SCAN+rVV10 is typically 20 to 30% too narrow, by our tests."], "values": {"r²SCAN_gap_without_the_coupling_eV": 4.02, "r²SCAN_gap_with_the_coupling_eV": 4.02, "valence_top_at": "zone-boundary point k = (0, 0, 1)", "conduction_bottom_at": "zone-boundary point k = (0, 0, 1)", "valence_spin_splitting_meV": 0, "valence_spin_splitting_coefficient_α_eV_Å": 0, "conduction_spin_splitting_meV": 0, "conduction_spin_splitting_coefficient_α_eV_Å": 0}, "structure": {"cell": {"a": 6.059, "b": 11.521, "c": 14.206}, "sites": [["Cs", "8j", 0.2331, 0.3816, 0], ["Mg", "4a", 0, 0, 0.25], ["Mg", "8g", 0, 0.2748, 0.25], ["S", "16k", 0.2172, 0.1349, 0.1537]], "relaxed_in": "r²SCAN+rVV10", "starting_structure": "a calculated one from the Open Quantum Materials Database"}, "ground_state": {"method": "r²SCAN+rVV10", "program": "dft", "energy_above_hull_meV_per_atom": 0, "magnetic_order": "none"}, "notes_on_the_results": {"notes": ["Without the coupling, neither edge is a threefold level that lies clear of the other bands, so no split-off energy is given."]}, "run_times": {"this_property": ["r²SCAN single point, 2 runs (18 atoms): 16 s (24 k-points) and 33 s (80 k-points) on 4 vCPUs (Intel Xeon).", "r²SCAN single point with band energies (18 atoms, 24 k-points, bands at 58 k-points): 11 s on 16 vCPUs (AMD EPYC).", "r²SCAN single point with band energies, 2 runs (18 atoms, 24 k-points): 20 s (bands at 11 k-points) and 23 s (bands at 20 k-points) on 4 vCPUs (Intel Xeon).", "r²SCAN+SOC single point with band energies (18 atoms, 24 k-points, with a search for the band edges over many further k-points): 12 s on 16 vCPUs (AMD EPYC).", "Together these used 12 vCPU-minutes."]}}